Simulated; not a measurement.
{"formula": "ZnAu2F8", "space_group": "P2_1/c", "property": "Seebeck coefficient against doping and temperature", "of": {"carriers": "holes"}, "method": {"name": "Boltzmann equation at a constant relaxation time, on r²SCAN's bands with spin–orbit coupling", "program": "The DFT code and BoltzTraP2 26.3.1", "known_error": "In our only tests with gaps over 1 eV in r²SCAN, on three oxides and TiCoSb, whose gaps reach 2.2 eV, it fell short of all 14 measured coefficients, typically by a third. Our checks add no k-points between the lines that a note describes, so a value can occasionally be off by several times what they show, above all where many bands cross near an edge, as in a supercell."}, "notes": ["Each mass is that of one parabolic band with as many holes and the same conductivity or Seebeck coefficient.", "While one sign of carrier conducts, the coefficient depends on how the relaxation time changes with energy, and not on its length. The second set of values has scattering in proportion to the density of states, which in doped crystals missed measurements by more, nearly always falling short, and sometimes had the wrong sign.", "Doping only moves the Fermi level in the static crystal's bands, which is crude at 10²¹ per cm³. Phonon drag and polarons are left out, and whether the crystal can be so doped or so heated isn't calculated.", "The remaining notes are on the crystal's structure and ground state.", "In our tests on compounds of Rh, Ir, Pd, Pt or Au with oxygen or a halogen, the gap in r²SCAN was typically 30 to 50% narrower than HSE06's, which may itself be too wide."], "caution": "Some of these results are doubtful; see the notes after them.", "values": {"net_doping_per_cm3": [1e+18, 1e+19, 1e+20, 1e+21], "seebeck_coefficient_microvolt_per_K": {"300 K": [802, 604, 405, 207], "600 K": [853, 654, 456, 257], "900 K": [873, 675, 476, 277]}, "seebeck_coefficient_with_scattering_by_density_of_states_microvolt_per_K": {"300 K": [791, 593, 394, 194], "600 K": [845, 646, 448, 250], "900 K": [874, 676, 477, 278]}, "seebeck_coefficient_by_axis_microvolt_per_K": {"best conducting": {"300 K": [803, 604, 406, 207], "600 K": [852, 654, 455, 256], "900 K": [873, 674, 476, 276]}, "second": {"300 K": [800, 601, 403, 210], "600 K": [852, 654, 455, 256], "900 K": [872, 674, 475, 275]}, "third": {"300 K": [791, 593, 396, 210], "600 K": [862, 664, 465, 268], "900 K": [888, 690, 492, 293]}}, "conductivity_over_relaxation_time_1e18_per_ohm_m_s": {"300 K": [0.0035, 0.035, 0.35, 3.4], "600 K": [0.0029, 0.029, 0.29, 2.8], "900 K": [0.0024, 0.024, 0.24, 2.3]}, "conductivity_over_relaxation_time_by_axis_1e18_per_ohm_m_s": {"best conducting": {"300 K": [0.009, 0.09, 0.9, 8.8], "600 K": [0.0074, 0.074, 0.74, 7.2], "900 K": [0.0061, 0.061, 0.61, 5.9]}, "second": {"300 K": [0.0012, 0.012, 0.12, 1.2], "600 K": [0.001, 0.01, 0.099, 0.97], "900 K": [0.00082, 0.0082, 0.082, 0.79]}, "third": {"300 K": [0.00039, 0.0039, 0.038, 0.35], "600 K": [0.00032, 0.0032, 0.032, 0.32], "900 K": [0.00028, 0.0028, 0.028, 0.28]}}, "fermi_level_below_the_valence_band_top_eV": {"300 K": [-0.19, -0.13, -0.07, 0.0], "600 K": [-0.42, -0.3, -0.18, -0.06], "900 K": [-0.67, -0.49, -0.31, -0.12]}, "conductivity_mass_in_electron_masses": {"300 K": [8.0, 8.0, 8.0, 8.2], "600 K": [9.7, 9.7, 9.7, 10], "900 K": [12, 12, 12, 12]}, "seebeck_mass_in_electron_masses": {"300 K": [11, 11, 11, 10], "600 K": [8.1, 8.1, 8.0, 7.7], "900 K": [6.3, 6.3, 6.3, 6.1]}, "highest_power_factor_over_relaxation_time_1e10_W_per_m_K2_s": {"300 K": 15, "600 K": 19, "900 K": 18}, "doping_at_that_power_factor_per_cm3": {"300 K": 1e+21, "600 K": 1e+21, "900 K": 1e+21}, "seebeck_coefficient_at_that_power_factor_microvolt_per_K": {"300 K": 207, "600 K": 257, "900 K": 277}, "gap_of_these_bands_eV": 2.22}, "structure": {"cell": {"a": 5.517, "b": 5.509, "c": 10.777, "beta": 109.73}, "sites": [["Zn", "2a", 0, 0, 0], ["Au", "4e", 0.3673, 0.2057, 0.3367], ["F", "4e", 0.0674, 0.1004, 0.1914], ["F", "4e", 0.1657, 0.2052, 0.4561], ["F", "4e", 0.329, 0.6902, 0.5199], ["F", "4e", 0.4357, 0.7006, 0.2783]], "relaxed_in": "r²SCAN", "starting_structure": "a measured one from the Crystallography Open Database"}, "ground_state": {"method": "r²SCAN", "program": "dft", "energy_above_hull_meV_per_atom": 0, "magnetic_order": "none"}, "notes_on_the_results": {"notes": ["The holes are so heavy that they may hop rather than move in bands, which the calculation assumes.", "The bands have a gap of 2.22 eV, against a gap of 2.31 eV without spin–orbit coupling.", "Within 0.3 eV of their top, the valence bands have maxima at the zone-boundary point k = (0, 0.5, 0.5) (one valley, shared by 2 bands), at the zone-boundary point k = (0.5, 0.5, −0.5) (one valley, 0.07 eV lower) and at the zone-boundary point k = (0.5, 0.5, 0) (one valley, 0.09 eV lower). Here k is in the reciprocal axes of the conventional cell. Valleys with a barrier of under 15 meV between them count as one. Where two bands cross, the interpolation can make the crossing look like a valley.", "The sums count the calculated bands' states within 1.2 eV of the band edges, with BoltzTraP2's limit on the Fermi function's argument (fd._FD_XMAX) set to 60. For the second set, our script finds the mean squared velocity at each energy in bins of 0.005 meV, on up to eight randomly shifted k-meshes.", "BoltzTraP2 interpolated the bands from 930 k-points that symmetry leaves distinct, and misses further points near the edges by about 1 meV. The crystal's lattice planes lie up to 10.1 Å apart, so each k-point near a band edge was put on a line of 16 across the zone, at right angles to those planes. As a check, the sums were repeated with lines of half as many, and with a Fourier series that is smoother from one line to the next, each time with other random shifts. That changes the given tables of Seebeck coefficients and conductivities by 2% or less, with a coefficient's size taken as at least 86 μV/K and at most 500.", "The values without an axis are for grains of all orientations side by side. In so low a symmetry the axes are the conductivity's principal ones, which are found anew at each doping and temperature. It can conduct under 5% as well along the third as it does at best, so the coefficient there is of little use.", "The highest power factor is sought among the dopings of 10¹⁷ to 10²¹ per cm³ that give the coefficient the carriers' own sign, and leave the Fermi level within 0.5 eV of the gap. At 300, 600 and 900 K it is still rising at one of those limits.", "The remaining notes are on the crystal's structure and ground state.", "Learned potentials relaxed some other structures of this formula and put them higher, and DFT didn't calculate them, so one may still be lower."]}, "run_times": {"this_property": ["r²SCAN+SOC single point with band energies, 2 runs (22 atoms, 36 k-points): 34 s (bands at 45 k-points) and 90 s (bands at 181 k-points) on 16 vCPUs (AMD EPYC).", "r²SCAN+SOC single point with band energies, 4 runs (22 atoms, 36 k-points): from 95 s to 3.7 min (both of those: bands at 187 k-points) on 16 vCPUs (Intel Xeon), summing to 9.4 min.", "BoltzTraP2, band interpolation and Boltzmann transport, 3 runs (22 atoms, 16 bands): from 11 s (474 irreducible k-points) to 19 s (930 irreducible k-points) on 4 vCPUs (AMD EPYC), summing to 46 s.", "BoltzTraP2, band interpolation and search for valleys (22 atoms, 16 bands, 186 irreducible k-points): 2 s on 4 vCPUs (Intel Xeon).", "Together these used 3.1 vCPU-hours."]}}